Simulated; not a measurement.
{"formula": "Y2MgFe2", "space_group": "P4/mbm", "property": "electric field gradients and quadrupole couplings", "method": {"name": "r²SCAN", "program": "dft", "known_error": "In our tests on 74 crystals, none a known magnet or with a U, 83 quadrupole couplings lay typically 10% from the measured ones, but small ones can be far off, and in four salts with nearly degenerate d orbitals Fe's Mössbauer splittings were mostly 1.6 to 3 times too large."}, "notes": ["The gradients are for atoms at rest. Vzz is the tensor's principal value of largest size. A coupling is the size of eQVzz/h, for the isotope's tabulated quadrupole moment Q (Stone, IAEA, INDC(NDS)-0833, 2021).", "The gradients are those of the magnetic state, whose order, uneven filling of the orbitals or slight distortion can give a site a gradient or an asymmetry that the structure's symmetry forbids. Where it makes a site's atoms differ, the largest is given. An NQR line leaves out the hyperfine field of that order, which would split it.", "The remaining notes are on the crystal's structure and ground state.", "r²SCAN puts the magnetic metals Cr, Fe and Co too low in energy beside many of their compounds, so one that has been made can seem unstable, most of all where that element is among its competing phases.", "r²SCAN can give a metal moments that are too large, or that the real one lacks, and can choose the wrong order."], "caution": "Some of these results are doubtful; see the notes after them.", "values": {"sites": {"Y": {"Vzz_1e21_V_per_m2": 4.45, "asymmetry": 0.28}, "Mg": {"Vzz_1e21_V_per_m2": 1.55, "asymmetry": 0.0, "Vzz_axis": "along c", "isotope": "25Mg", "quadrupole_coupling_size_MHz": 7.45, "highest_NQR_line_MHz": 2.24}, "Fe": {"Vzz_1e21_V_per_m2": -2.25, "asymmetry": 0.71}}}, "structure": {"cell": {"a": 7.419, "c": 3.981}, "sites": [["Y", "4g", 0.1741, 0.6741, 0], ["Mg", "2b", 0, 0, 0.5], ["Fe", "4h", 0.3875, 0.8875, 0.5]], "relaxed_in": "r²SCAN", "starting_structure": "a calculated one from the Alexandria database"}, "ground_state": {"method": "r²SCAN", "program": "dft", "energy_above_hull_meV_per_atom": 114, "magnetic_order": "ferromagnetic"}, "notes_on_the_results": {"notes": ["At Y and Fe, a coarser mesh of k-points may change the gradient by up to a quarter, or by 0.04 × 10²¹ V/m² where it is small."]}, "run_times": {"this_property": ["r²SCAN single point with electric field gradients, 2 runs (10 atoms, spin-polarised): 66 s (792 k-points) and 74 s (1,792 k-points) on 16 vCPUs (Intel Xeon)."]}}